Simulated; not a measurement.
{"material": "TaC on β-Ga₂O₃(100)", "family": "contacts to zinc oxide and gallium oxide", "design": {"semiconductor": "beta-Ga2O3", "face": "(100)", "contact": "TaC"}, "name": "TaC on β-Ga₂O₃(100)", "semiconductor": "beta-Ga2O3", "semiconductor_face": "(100)", "contact": "TaC", "contact_structure": "rock salt", "contact_space_group": "Fm-3m", "spin": "none, so any magnetic order is left out", "terminating_element": null, "segregated_element": null, "method": "Periodic cells of alternating semiconductor and contact, each with two interfaces and its own orientation of the contact, which takes the strain. The learned potential PET-MAD chose each cell's endings and arrangement. The DFT code then relaxed all but the semiconductor's middle in r²SCAN (PAW, 480 eV). A barrier joins r²SCAN's Fermi level to the bulk's HSE06 band edges through the electrostatic potential in that middle. It and the interface energy are means of the cell's two interfaces. The interface energy is against the bulk semiconductor and the strained contact, whose strain energy is the learned potential's, at the chemical potentials given, which are in the middle of any range that is left free, and against the pure element for any added atoms. That with no reservoir has each cell at the potentials that favour it least, of those that the two crystals allow. A relaxation has settled once its forces are under 0.12 eV/Å and the next step promises under 0.03 eV, or once they are under 0.35 eV/Å and two steps have gained under 0.03 eV.", "check_against_measurements": {"summary": "This method failed its comparison with measurements on such contacts. Against published electron barriers of 28 contacts on ZnO and β-Ga₂O₃, it was 0.57 eV off (root mean square), and 0.28 eV too low on average. The difference between two contacts was 0.75 eV off, which is worse than the 0.25 eV of predicting none, as it makes barriers vary with the metal far more than measured ones do. Compounds and interface energies are unchecked. That comparison came before the search was made to favour stoichiometric faces, and a rerun of most of its cases was still worse than predicting none. The calculated gaps of ZnO and β-Ga₂O₃ are only 2.50 and 4.19 eV, against a measured 3.35 (as quoted in Allen's thesis, University of Canterbury, 2008) and 4.88 (as quoted by Mock et al., Physical Review B 96, 245205, 2017), so hole barriers are probably too low. So these values are this method's, and aren't known to be a real contact's.", "properties": {}}, "notes": ["every interface is clean and at 0 K; the search lets the outer 3 to 4 Å of each crystal mix, which for a reactive metal can take up most or all of the contact, as that may be only 11 Å thick", "the search is short and can miss the lowest arrangement, and the barriers have no image lowering or band bending", "the k-mesh is shifted to leave out the zone's centre, so states at a band's very edge aren't sampled; a negative barrier means that the Fermi level lies in the band, and its size is rough", "in choosing the cells, any more or less O than a stoichiometric face has was priced at whichever end of the semiconductor's range of chemical potentials favours it least"], "caution": "Some of these results are doubtful; see the notes after them.", "electron_barrier_eV": 0.04, "hole_barrier_eV": 4.14, "hse06_band_gap_eV": 4.19, "interface_energy_J_per_m2": 0.94, "interface_energy_with_no_reservoir_J_per_m2": 2.01, "values_are": "means over the cells", "cells_without_a_result": 0, "barrier_standard_error_eV": 0.19, "barrier_standard_error_is": "from the 0.27 eV by which such a contact's cells usually scatter", "chemical_potentials_against_the_elements_eV": {"Ga": -2.61, "O": -1.74, "Ta": -0.74, "C": -0.74}, "cells": [{"contact_face": "(111)", "contact_strains_percent": [6.3, -3.7], "area_angstrom2": 35.3, "formula": "C20Ga36O56Ta24", "electron_barrier_eV": 0.03, "hole_barrier_eV": 4.15, "interface_energy_J_per_m2": 0.42, "k_mesh": [6, 4, 1], "largest_force_eV_per_angstrom": 0.089, "relaxation_settled": true, "thickest_mixed_layer_angstrom": 0.0, "contact_atoms": 44, "contact_atoms_over_3.6_angstrom_from_the_semiconductors": 24, "structure_from_the_learned_potential": {"lattice_angstrom": [[0.0, 5.808, 0.0], [-6.077, 0.0, 0.0], [-1.517, 0.041, 42.891]], "species": ["Ta", "Ta", "Ta", "Ta", "C", "C", "C", "C", "Ta", "Ta", "Ta", "Ta", "O", "O", "Ga", "Ga", "O", "O", "O", "O", "O", "O", "Ga", "Ga", "Ga", "Ga", "O", "O", "O", "O", "Ga", "Ga", "Ga", "Ga", "O", "O", "O", "O", "O", "O", "O", "O", "Ga", "Ga", "Ga", "Ga", "O", "O", "O", "O", "Ga", "Ga", "Ga", "Ga", "O", "O", "O", "O", "O", "O", "O", "O", "Ga", "Ga", "Ga", "Ga", "O", "O", "O", "O", "Ga", "Ga", "Ga", "Ga", "O", "O", "O", "O", "O", "O", "O", "O", "Ga", "Ga", "Ga", "Ga", "O", "O", "O", "O", "Ga", "Ga", "Ga", "Ga", "O", "O", "O", "O", "O", "O", "Ga", "Ga", "O", "O", "Ta", "Ta", "Ta", "Ta", "C", "C", "C", "C", "Ta", "Ta", "Ta", "Ta", "C", "C", "C", "C", "Ta", "Ta", "Ta", "Ta", "C", "C", "C", "C", "Ta", "Ta", "Ta", "Ta", "C", "C", "C", "C"], "cartesian_positions_angstrom": [[-3.035, 4.963, -17.635], [-6.073, 4.963, -17.635], [-4.552, 2.016, -17.571], [-1.514, 2.016, -17.571], [-1.514, 3.917, -16.351], [-4.552, 3.917, -16.351], [-3.034, 1.075, -16.315], [-6.073, 1.075, -16.315], [-4.557, 0.049, -15.16], [-1.519, 0.049, -15.16], [-6.071, 3.037, -15.071], [-3.033, 3.037, -15.071], [-6.074, 4.876, -14.156], [-3.036, 4.876, -14.156], [-4.555, 1.507, -12.96], [-1.517, 1.507, -12.96], [-6.075, 2.695, -12.875], [-3.037, 2.695, -12.875], [-4.558, 1.58, -11.038], [-1.52, 1.58, -11.038], [-1.518, 4.265, -10.955], [-4.557, 4.265, -10.955], [-3.038, 3.094, -10.87], [0.001, 3.094, -10.87], [-4.555, 0.027, -9.983], [-1.517, 0.027, -9.983], [-6.074, 0.071, -8.985], [-3.036, 0.072, -8.985], [-3.039, 2.88, -8.954], [-6.077, 2.88, -8.954], [-1.519, 2.915, -7.882], [-4.558, 2.915, -7.883], [0.0, 5.74, -7.029], [-3.038, 5.74, -7.029], [-1.518, 4.53, -7.025], [-4.556, 4.53, -7.026], [-4.557, 1.342, -6.898], [-1.518, 1.342, -6.897], [-3.038, 0.149, -5.068], [0.0, 0.149, -5.068], [-3.038, 2.77, -4.931], [0.0, 2.77, -4.931], [-1.519, 1.561, -4.864], [-4.557, 1.561, -4.864], [-3.038, 4.38, -4.054], [0.0, 4.38, -4.054], [-1.519, 4.423, -3.02], [-4.557, 4.423, -3.02], [-1.519, 1.426, -2.931], [-4.557, 1.426, -2.931], [0.0, 1.469, -1.897], [-3.038, 1.469, -1.897], [-1.519, 4.288, -1.087], [-4.557, 4.288, -1.087], [0.0, 3.079, -1.02], [-3.038, 3.079, -1.02], [0.0, 5.69, -0.913], [-3.038, 5.69, -0.913], [-1.519, 4.504, 0.913], [-4.557, 4.504, 0.913], [-1.519, 1.308, 1.02], [-4.557, 1.308, 1.02], [0.0, 0.099, 1.087], [-3.038, 0.099, 1.087], [-1.519, 2.918, 1.897], [-4.557, 2.918, 1.897], [0.0, 2.961, 2.931], [-3.038, 2.961, 2.931], [0.0, 5.772, 3.02], [-3.038, 5.772, 3.02], [-4.557, 0.006, 4.054], [-1.519, 0.006, 4.054], [0.0, 2.826, 4.864], [-3.038, 2.826, 4.864], [-4.557, 1.616, 4.931], [-1.519, 1.616, 4.931], [-4.557, 4.238, 5.069], [-1.519, 4.238, 5.069], [-3.038, 3.044, 6.899], [-6.076, 3.044, 6.899], [-3.039, 5.664, 7.028], [-0.0, 5.664, 7.028], [-1.52, 4.455, 7.029], [-4.558, 4.455, 7.029], [-3.036, 1.472, 7.884], [-6.075, 1.472, 7.884], [-4.556, 1.503, 8.955], [-1.518, 1.503, 8.955], [-1.52, 4.315, 8.985], [-4.558, 4.315, 8.985], [-3.039, 4.363, 9.983], [-0.0, 4.363, 9.983], [-4.557, 1.295, 10.873], [-1.519, 1.295, 10.873], [-3.038, 0.122, 10.96], [-6.076, 0.122, 10.959], [-3.036, 2.808, 11.034], [-6.075, 2.808, 11.034], [-4.557, 1.704, 12.88], [-1.518, 1.704, 12.88], [-3.037, 2.896, 12.953], [-6.075, 2.896, 12.953], [-4.553, 5.322, 14.148], [-1.515, 5.322, 14.148], [-1.514, 1.35, 15.065], [-4.552, 1.35, 15.065], [-6.073, 4.34, 15.151], [-3.035, 4.34, 15.151], [-4.553, 3.308, 16.305], [-1.514, 3.308, 16.305], [-3.033, 0.464, 16.346], [-6.072, 0.464, 16.346], [-3.034, 2.365, 17.562], [-6.072, 2.365, 17.562], [-4.553, 5.218, 17.624], [-1.515, 5.219, 17.624], [-1.514, 1.326, 18.885], [-3.033, 4.234, 18.907], [-4.552, 1.326, 18.885], [-6.071, 4.234, 18.907], [-4.552, 3.214, 20.171], [-6.071, 0.326, 20.185], [-1.514, 3.214, 20.171], [-3.033, 0.326, 20.185], [-6.071, 2.21, 21.442], [-1.514, 5.116, 21.441], [-3.033, 2.21, 21.442], [-4.552, 5.116, 21.441], [-3.033, 4.094, 22.695], [-4.552, 1.206, 22.712], [-6.072, 4.094, 22.695], [-1.514, 1.206, 22.712], [-4.551, 3.097, 23.998], [-6.07, 0.188, 23.977], [-1.513, 3.097, 23.998], [-3.032, 0.188, 23.977]]}, "structure_relaxed_in_r2scan": {"lattice_angstrom": [[0.0, 5.808, 0.0], [-6.077, 0.0, 0.0], [-1.516, 0.22, 42.982]], "species": ["Ta", "Ta", "Ta", "Ta", "C", "C", "C", "C", "Ta", "Ta", "Ta", "Ta", "O", "O", "Ga", "Ga", "O", "O", "O", "O", "O", "O", "Ga", "Ga", "Ga", "Ga", "O", "O", "O", "O", "Ga", "Ga", "Ga", "Ga", "O", "O", "O", "O", "O", "O", "O", "O", "Ga", "Ga", "Ga", "Ga", "O", "O", "O", "O", "Ga", "Ga", "Ga", "Ga", "O", "O", "O", "O", "O", "O", "O", "O", "Ga", "Ga", "Ga", "Ga", "O", "O", "O", "O", "Ga", "Ga", "Ga", "Ga", "O", "O", "O", "O", "O", "O", "O", "O", "Ga", "Ga", "Ga", "Ga", "O", "O", "O", "O", "Ga", "Ga", "Ga", "Ga", "O", "O", "O", "O", "O", "O", "Ga", "Ga", "O", "O", "Ta", "Ta", "Ta", "Ta", "C", "C", "C", "C", "Ta", "Ta", "Ta", "Ta", "C", "C", "C", "C", "Ta", "Ta", "Ta", "Ta", "C", "C", "C", "C", "Ta", "Ta", "Ta", "Ta", "C", "C", "C", "C"], "cartesian_positions_angstrom": [[-3.038, 4.995, -17.621], [-6.076, 4.995, -17.621], [-4.556, 2.022, -17.603], [-1.518, 2.022, -17.603], [-1.518, 3.907, -16.363], [-4.557, 3.907, -16.363], [-3.038, 1.07, -16.35], [-6.076, 1.07, -16.35], [-4.557, 0.087, -15.166], [-1.519, 0.087, -15.166], [-6.076, 3.034, -15.071], [-3.037, 3.034, -15.071], [-6.076, 4.83, -14.169], [-3.038, 4.83, -14.169], [-4.557, 1.473, -12.955], [-1.519, 1.472, -12.955], [-6.076, 2.674, -12.834], [-3.038, 2.674, -12.834], [-4.558, 1.583, -10.988], [-1.519, 1.583, -10.989], [-1.52, 4.256, -10.899], [-4.558, 4.256, -10.898], [-3.038, 3.076, -10.883], [-0.0, 3.076, -10.883], [-4.558, 0.03, -9.964], [-1.52, 0.03, -9.965], [-6.077, 0.067, -8.947], [-3.039, 0.067, -8.947], [-3.039, 2.89, -8.924], [-6.077, 2.89, -8.924], [-1.52, 2.92, -7.881], [-4.558, 2.92, -7.88], [-0.001, 5.736, -7.022], [-3.039, 5.736, -7.022], [-1.52, 4.524, -6.977], [-4.558, 4.524, -6.977], [-4.559, 1.341, -6.871], [-1.521, 1.341, -6.871], [-3.038, 0.159, -5.034], [0.001, 0.159, -5.034], [-3.038, 2.77, -4.931], [0.0, 2.77, -4.931], [-1.519, 1.561, -4.864], [-4.557, 1.561, -4.864], [-3.038, 4.38, -4.054], [0.0, 4.38, -4.054], [-1.519, 4.423, -3.02], [-4.557, 4.423, -3.02], [-1.519, 1.426, -2.931], [-4.557, 1.426, -2.931], [0.0, 1.469, -1.897], [-3.038, 1.469, -1.897], [-1.519, 4.288, -1.087], [-4.557, 4.288, -1.087], [0.0, 3.079, -1.02], [-3.038, 3.079, -1.02], [0.0, 5.69, -0.913], [-3.038, 5.69, -0.913], [-1.519, 4.504, 0.913], [-4.557, 4.504, 0.913], [-1.519, 1.308, 1.02], [-4.557, 1.308, 1.02], [0.0, 0.099, 1.087], [-3.038, 0.099, 1.087], [-1.519, 2.918, 1.897], [-4.557, 2.918, 1.897], [0.0, 2.961, 2.931], [-3.038, 2.961, 2.931], [0.0, 5.772, 3.02], [-3.038, 5.772, 3.02], [-4.557, 0.006, 4.054], [-1.519, 0.006, 4.054], [0.0, 2.826, 4.864], [-3.038, 2.826, 4.864], [-4.557, 1.616, 4.931], [-1.519, 1.616, 4.931], [-4.557, 4.227, 5.034], [-1.519, 4.227, 5.034], [-3.038, 3.041, 6.87], [-6.077, 3.041, 6.871], [-3.038, 5.665, 6.977], [0.0, 5.665, 6.977], [-1.519, 4.454, 7.022], [-4.557, 4.454, 7.022], [-3.038, 1.461, 7.879], [-6.076, 1.462, 7.88], [-4.557, 1.489, 8.924], [-1.519, 1.489, 8.924], [-1.519, 4.308, 8.946], [-4.557, 4.308, 8.946], [-3.038, 4.342, 9.964], [0.0, 4.342, 9.964], [-4.557, 1.295, 10.88], [-1.518, 1.295, 10.88], [-3.038, 0.117, 10.895], [-6.076, 0.116, 10.895], [-3.038, 2.791, 10.99], [-6.076, 2.791, 10.991], [-4.556, 1.692, 12.832], [-1.518, 1.692, 12.832], [-3.037, 2.894, 12.956], [-6.075, 2.894, 12.956], [-4.554, 5.342, 14.164], [-1.516, 5.342, 14.164], [-1.517, 1.328, 15.068], [-4.555, 1.328, 15.068], [-6.074, 4.277, 15.166], [-3.036, 4.277, 15.166], [-4.554, 3.291, 16.347], [-1.516, 3.291, 16.347], [-3.035, 0.455, 16.361], [-6.074, 0.455, 16.361], [-3.035, 2.339, 17.598], [-6.074, 2.339, 17.598], [-4.554, 5.171, 17.619], [-1.516, 5.171, 17.619], [-1.516, 1.337, 18.917], [-3.035, 4.257, 18.923], [-4.554, 1.337, 18.917], [-6.073, 4.257, 18.923], [-4.554, 3.299, 20.252], [-6.073, 0.394, 20.234], [-1.516, 3.299, 20.252], [-3.035, 0.394, 20.234], [-6.073, 2.285, 21.488], [-1.516, 5.191, 21.489], [-3.035, 2.285, 21.488], [-4.554, 5.191, 21.489], [-3.035, 4.18, 22.745], [-4.554, 1.274, 22.726], [-6.074, 4.18, 22.745], [-1.516, 1.274, 22.726], [-4.554, 3.238, 24.061], [-6.073, 0.317, 24.056], [-1.516, 3.238, 24.061], [-3.035, 0.317, 24.056]]}}, {"contact_face": "(111)", "contact_strains_percent": [6.3, -3.7], "area_angstrom2": 35.3, "formula": "C20Ga32O48Ta24", "electron_barrier_eV": 0.05, "hole_barrier_eV": 4.13, "interface_energy_J_per_m2": 1.45, "k_mesh": [6, 4, 1], "largest_force_eV_per_angstrom": 0.067, "relaxation_settled": true, "thickest_mixed_layer_angstrom": 0.0, "contact_atoms": 44, "contact_atoms_over_3.6_angstrom_from_the_semiconductors": 24, "structure_from_the_learned_potential": {"lattice_angstrom": [[0.0, 5.808, 0.0], [-6.077, 0.0, 0.0], [-0.004, 2.438, 38.75]], "species": ["Ta", "Ta", "Ta", "Ta", "C", "C", "C", "C", "Ta", "Ta", "Ta", "Ta", "O", "O", "O", "O", "Ga", "Ga", "Ga", "Ga", "O", "O", "O", "O", "Ga", "Ga", "Ga", "Ga", "O", "O", "O", "O", "O", "O", "O", "O", "Ga", "Ga", "Ga", "Ga", "O", "O", "O", "O", "Ga", "Ga", "Ga", "Ga", "O", "O", "O", "O", "O", "O", "O", "O", "Ga", "Ga", "Ga", "Ga", "O", "O", "O", "O", "Ga", "Ga", "Ga", "Ga", "O", "O", "O", "O", "O", "O", "O", "O", "Ga", "Ga", "Ga", "Ga", "O", "O", "O", "O", "Ga", "Ga", "Ga", "Ga", "O", "O", "O", "O", "Ta", "Ta", "Ta", "Ta", "C", "C", "C", "C", "Ta", "Ta", "Ta", "Ta", "C", "C", "C", "C", "Ta", "Ta", "Ta", "Ta", "C", "C", "C", "C", "Ta", "Ta", "Ta", "Ta", "C", "C", "C", "C"], "cartesian_positions_angstrom": [[-4.551, 5.423, -15.514], [-6.07, 2.585, -15.514], [-3.032, 2.585, -15.514], [-1.512, 5.422, -15.514], [-4.551, 3.53, -14.268], [-1.513, 3.53, -14.268], [-3.032, 0.633, -14.254], [-6.07, 0.633, -14.254], [-1.513, 1.626, -13.088], [-4.551, 1.625, -13.088], [-6.071, 4.441, -13.044], [-3.033, 4.441, -13.044], [-4.553, 5.552, -11.978], [-1.514, 5.552, -11.978], [-4.555, 1.891, -10.869], [-1.517, 1.891, -10.869], [-3.035, 3.095, -10.767], [0.003, 3.095, -10.767], [-4.557, 0.164, -10.124], [-1.519, 0.164, -10.124], [-3.038, -0.017, -9.117], [0.001, -0.018, -9.117], [-3.038, 2.903, -8.854], [0.001, 2.904, -8.854], [-1.518, 2.958, -7.811], [-4.557, 2.958, -7.811], [-3.039, 5.774, -7.052], [-6.077, 5.774, -7.052], [-1.519, 4.584, -7.008], [-4.558, 4.584, -7.008], [-1.519, 1.338, -6.924], [-4.556, 1.338, -6.924], [-3.037, 0.159, -5.074], [0.001, 0.159, -5.073], [-3.038, 2.77, -4.931], [0.0, 2.77, -4.931], [-1.519, 1.561, -4.864], [-4.557, 1.561, -4.864], [-3.038, 4.38, -4.054], [0.0, 4.38, -4.054], [-1.519, 4.423, -3.02], [-4.557, 4.423, -3.02], [-1.519, 1.426, -2.931], [-4.557, 1.426, -2.931], [0.0, 1.469, -1.897], [-3.038, 1.469, -1.897], [-1.519, 4.288, -1.087], [-4.557, 4.288, -1.087], [0.0, 3.079, -1.02], [-3.038, 3.079, -1.02], [0.0, 5.69, -0.913], [-3.038, 5.69, -0.913], [-1.519, 4.504, 0.913], [-4.557, 4.504, 0.913], [-1.519, 1.308, 1.02], [-4.557, 1.308, 1.02], [0.0, 0.099, 1.087], [-3.038, 0.099, 1.087], [-1.519, 2.918, 1.897], [-4.557, 2.918, 1.897], [0.0, 2.961, 2.931], [-3.038, 2.961, 2.931], [0.0, 5.772, 3.02], [-3.038, 5.772, 3.02], [-4.557, 0.006, 4.054], [-1.519, 0.006, 4.054], [0.0, 2.826, 4.864], [-3.038, 2.826, 4.864], [-4.557, 1.616, 4.931], [-1.519, 1.616, 4.931], [-4.557, 4.228, 5.074], [-1.519, 4.228, 5.075], [-3.039, 3.049, 6.922], [-0.001, 3.049, 6.922], [-0.001, 5.611, 7.014], [-3.039, 5.612, 7.013], [-1.52, 4.422, 7.054], [-4.559, 4.422, 7.054], [0.0, 1.431, 7.815], [-3.038, 1.431, 7.815], [-1.519, 1.485, 8.854], [-4.557, 1.484, 8.854], [-1.519, 4.399, 9.119], [-4.557, 4.399, 9.119], [-3.038, 4.217, 10.126], [0.0, 4.217, 10.126], [-4.557, 1.278, 10.765], [-1.519, 1.278, 10.765], [0.0, 2.488, 10.872], [-3.038, 2.488, 10.872], [-3.037, 4.631, 11.984], [0.002, 4.631, 11.984], [-4.558, 5.746, 13.044], [-1.52, 5.746, 13.044], [-6.072, 2.752, 13.09], [-3.034, 2.752, 13.09], [-1.516, 3.741, 14.26], [-4.554, 3.741, 14.26], [0.001, 0.841, 14.269], [-3.037, 0.841, 14.269], [-1.516, 1.785, 15.514], [-4.554, 1.785, 15.514], [0.003, 4.754, 15.521], [-3.035, 4.754, 15.521], [-4.555, 5.736, 16.84], [-3.036, 2.843, 16.82], [-1.517, 5.736, 16.84], [0.002, 2.844, 16.82], [-1.516, 3.841, 18.119], [0.003, 0.949, 18.119], [-4.555, 3.841, 18.119], [-3.035, 0.949, 18.119], [0.002, 4.854, 19.376], [-4.555, 1.954, 19.378], [-3.036, 4.854, 19.376], [-1.517, 1.954, 19.378], [-3.035, 2.968, 20.632], [-1.516, 5.862, 20.632], [0.003, 2.968, 20.632], [-4.554, 5.861, 20.632], [-1.517, 3.965, 21.934], [0.003, 1.074, 21.914], [-4.555, 3.965, 21.934], [-3.036, 1.074, 21.914]]}, "structure_relaxed_in_r2scan": {"lattice_angstrom": [[0.0, 5.808, 0.0], [-6.077, 0.0, 0.0], [-0.0, 2.195, 38.839]], "species": ["Ta", "Ta", "Ta", "Ta", "C", "C", "C", "C", "Ta", "Ta", "Ta", "Ta", "O", "O", "O", "O", "Ga", "Ga", "Ga", "Ga", "O", "O", "O", "O", "Ga", "Ga", "Ga", "Ga", "O", "O", "O", "O", "O", "O", "O", "O", "Ga", "Ga", "Ga", "Ga", "O", "O", "O", "O", "Ga", "Ga", "Ga", "Ga", "O", "O", "O", "O", "O", "O", "O", "O", "Ga", "Ga", "Ga", "Ga", "O", "O", "O", "O", "Ga", "Ga", "Ga", "Ga", "O", "O", "O", "O", "O", "O", "O", "O", "Ga", "Ga", "Ga", "Ga", "O", "O", "O", "O", "Ga", "Ga", "Ga", "Ga", "O", "O", "O", "O", "Ta", "Ta", "Ta", "Ta", "C", "C", "C", "C", "Ta", "Ta", "Ta", "Ta", "C", "C", "C", "C", "Ta", "Ta", "Ta", "Ta", "C", "C", "C", "C", "Ta", "Ta", "Ta", "Ta", "C", "C", "C", "C"], "cartesian_positions_angstrom": [[-4.557, 5.514, -15.558], [-6.076, 2.638, -15.55], [-3.037, 2.638, -15.55], [-1.518, 5.514, -15.558], [-4.556, 3.603, -14.327], [-1.518, 3.603, -14.327], [-3.037, 0.697, -14.244], [-6.076, 0.697, -14.244], [-1.518, 1.689, -13.061], [-4.557, 1.689, -13.061], [-6.076, 4.407, -13.072], [-3.037, 4.407, -13.072], [-4.556, 5.595, -12.039], [-1.518, 5.595, -12.039], [-4.557, 1.882, -10.849], [-1.519, 1.883, -10.849], [-3.038, 3.124, -10.724], [0.001, 3.124, -10.724], [-4.557, 0.102, -10.148], [-1.519, 0.102, -10.148], [-3.038, 0.042, -9.075], [0.0, 0.042, -9.075], [-3.038, 2.916, -8.792], [0.0, 2.916, -8.792], [-1.519, 2.961, -7.784], [-4.557, 2.961, -7.784], [-3.038, 5.776, -7.066], [-6.076, 5.776, -7.066], [-1.519, 4.587, -6.956], [-4.557, 4.587, -6.956], [-1.519, 1.343, -6.869], [-4.557, 1.343, -6.869], [-3.038, 0.167, -5.032], [-0.0, 0.167, -5.032], [-3.038, 2.77, -4.931], [0.0, 2.77, -4.931], [-1.519, 1.561, -4.864], [-4.557, 1.561, -4.864], [-3.038, 4.38, -4.054], [0.0, 4.38, -4.054], [-1.519, 4.423, -3.02], [-4.557, 4.423, -3.02], [-1.519, 1.426, -2.931], [-4.557, 1.426, -2.931], [0.0, 1.469, -1.897], [-3.038, 1.469, -1.897], [-1.519, 4.288, -1.087], [-4.557, 4.288, -1.087], [0.0, 3.079, -1.02], [-3.038, 3.079, -1.02], [0.0, 5.69, -0.913], [-3.038, 5.69, -0.913], [-1.519, 4.504, 0.913], [-4.557, 4.504, 0.913], [-1.519, 1.308, 1.02], [-4.557, 1.308, 1.02], [0.0, 0.099, 1.087], [-3.038, 0.099, 1.087], [-1.519, 2.918, 1.897], [-4.557, 2.918, 1.897], [0.0, 2.961, 2.931], [-3.038, 2.961, 2.931], [0.0, 5.772, 3.02], [-3.038, 5.772, 3.02], [-4.557, 0.006, 4.054], [-1.519, 0.006, 4.054], [0.0, 2.826, 4.864], [-3.038, 2.826, 4.864], [-4.557, 1.616, 4.931], [-1.519, 1.616, 4.931], [-4.557, 4.22, 5.032], [-1.519, 4.22, 5.032], [-3.038, 3.044, 6.868], [0.0, 3.044, 6.868], [0.0, 5.608, 6.957], [-3.038, 5.608, 6.957], [-1.519, 4.418, 7.066], [-4.557, 4.418, 7.066], [0.0, 1.426, 7.786], [-3.038, 1.426, 7.786], [-1.519, 1.472, 8.793], [-4.557, 1.473, 8.793], [-1.519, 4.35, 9.075], [-4.557, 4.35, 9.075], [-3.038, 4.292, 10.147], [0.0, 4.292, 10.147], [-4.557, 1.269, 10.725], [-1.519, 1.269, 10.725], [0.0, 2.511, 10.849], [-3.038, 2.511, 10.849], [-3.038, 4.61, 12.038], [0.0, 4.61, 12.038], [-4.557, 5.796, 13.075], [-1.519, 5.796, 13.076], [-6.076, 2.71, 13.06], [-3.038, 2.71, 13.06], [-1.519, 3.704, 14.244], [-4.557, 3.704, 14.244], [0.0, 0.798, 14.327], [-3.038, 0.798, 14.327], [-1.519, 1.764, 15.548], [-4.557, 1.764, 15.548], [0.0, 4.694, 15.562], [-3.038, 4.694, 15.562], [-4.557, 5.671, 16.855], [-3.038, 2.794, 16.854], [-1.519, 5.671, 16.855], [0.0, 2.794, 16.854], [-1.519, 3.791, 18.165], [0.001, 0.899, 18.145], [-4.557, 3.791, 18.165], [-3.038, 0.899, 18.145], [0.0, 4.758, 19.415], [-4.557, 1.842, 19.425], [-3.038, 4.758, 19.415], [-1.519, 1.842, 19.425], [-3.038, 2.808, 20.68], [-1.519, 5.705, 20.689], [0.0, 2.808, 20.68], [-4.557, 5.705, 20.689], [-1.519, 3.805, 21.984], [0.0, 0.928, 21.985], [-4.557, 3.805, 21.984], [-3.038, 0.928, 21.985]]}}], "notes_on_the_results": {"notes": ["at electron barriers under 0.31 eV the Fermi level is inside r²SCAN's own conduction band, whose electrons may hold the barrier up", "the search could add or remove atoms at the chemical potentials given, as if from a reservoir, and the interface energy includes what that gained; had the two crystals been their only source, with pure elements left over, the same cells would give 2.01 J/m², or less if those elements reacted in turn", "the valence edge is the highest level on the k-mesh, without spin–orbit coupling, so the gap and the hole barrier may be a little over this method's converged values"]}, "run_times": ["structure search with the learned potential PET-MAD, 2 runs (124 to 136 atoms): 840 to 917 s each on 16 vCPUs (AMD EPYC).", "r²SCAN relaxation, 2 runs (124 to 136 atoms): 199 to 219 s each on 16 vCPUs (AMD EPYC, Intel Xeon).", "r²SCAN single point (136 atoms): 543 s on 16 vCPUs (AMD EPYC).", "r²SCAN single point (124 atoms): 162 s on 16 vCPUs (AMD EPYC)."]}